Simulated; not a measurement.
{"formula": "Ba2InIrO6", "space_group": "Fm-3m", "property": "surface energy and work function", "of": {"face": "(1 1 0)", "termination": "2 O, with Ba2InIrO2 at 1.40 Å beneath it as cut"}, "method": {"name": "r²SCAN on a slab", "program": "dft", "known_error": "In our r²SCAN tests on four faces of Fe and Ni, work functions were 0.25 to 1.0 eV too low, and Fe's mean surface energy matched measurement; other magnets' are untested."}, "notes": ["The slab was started in the crystal's magnetic order, and no other was tried at the face.", "The surface stress is rough: in our test on one face of a metal, it went from 0.8 to 1.9 N/m with the mesh and the thickness.", "The moments are sizes, for each element's outermost atoms, however deep those lie. Each is within a sphere whose radius is about 0.4 of its atom's shortest bond, so a change in that bond at the face changes the value by that alone.", "The cut parts a slightly buckled plane of atoms, and a face that ends in the whole plane can have very different values.", "The cut breaks 25.1 Ba–O (2.91 Å) and 8.4 In–O (2.14 Å) bonds per nm², for the two new faces together.", "The slab is bare and stoichiometric. A learned potential (PET-OMat) chose its cut and starting positions, from which r²SCAN relaxed it. A reconstruction may have been missed, and no other thickness was tried.", "The values leave out spin–orbit coupling.", "The remaining notes are on the crystal's structure and ground state.", "Without a U, r²SCAN can turn an insulating oxide or halide with moments into a metal.", "The magnetic orders were compared without spin–orbit coupling, which is strong on Ir, and can change which is lowest.", "r²SCAN can give a metal moments that are too large, or that the real one lacks, and can choose the wrong order."], "caution": "The crystal's structure or ground state is in some doubt; see the notes after the results.", "values": {"surface_energy_J_per_m2": 1.22, "work_function_eV": 4.78, "tensile_surface_stress_averaged_over_directions_N_per_m": -0.3, "outer_atoms_move_out_from_slab_middle_A": {"O": -0.16}, "moment_within_spheres_of_topmost_atoms_μB": {"Ir": 0.89}, "their_moment_within_spheres_in_the_crystal_μB": {"Ir": 0.82}}, "structure": {"cell": {"a": 8.226}, "sites": [["Ba", "8c", 0.25, 0.25, 0.25], ["In", "4a", 0, 0, 0], ["Ir", "4b", 0.5, 0.5, 0.5], ["O", "24e", 0.2601, 0, 0]], "relaxed_in": "r²SCAN", "starting_structure": "a calculated one from the Alexandria database", "slab": {"atoms": 40, "thickness_A": 11.6, "surface_cell": {"a": 5.82, "b": 8.23, "gamma": 90.0}}}, "ground_state": {"method": "r²SCAN", "program": "dft", "energy_above_hull_meV_per_atom": 0, "magnetic_order": "ferromagnetic", "kind_of_order_is_decided_in_this_method": false}, "notes_on_the_results": {"notes": ["The remaining notes are on the crystal's structure and ground state.", "Learned potentials relaxed some other structures of this formula and put them higher, and DFT didn't calculate them, so one may still be lower.", "The magnetic order is undecided, since the lowest states are too close to rank with confidence.", "The Ir ions lie on a symmetry axis and, by a rough count from the net moment, may have their d level partly filled. Uniform strains that split it led to no clearly lower state, but no run started from a Jahn–Teller distortion that alternates from ion to ion. So r²SCAN could have missed a gap that needs such a distortion, or an order of the orbitals or charges.", "Spin–orbit coupling takes the ground state's density of states at the Fermi level from 0.41 to 0.22 per eV per atom.", "By the formula's charges, its Ir has four 5d electrons, and in an octahedron spin–orbit coupling usually leaves such an ion with no moment (J = 0). So the real crystal may well have no moments on Ir, and no order of them. In our tests K₂OsBr₆ and Ba₂YIrO₆ kept their moments even with the coupling, though both are really non-magnetic (Warzanowski et al., doi:10.1103/PhysRevB.108.125120, 2023; and Hammerath et al., arXiv:1707.06027, 2017)."]}, "run_times": {"this_property": ["The learned potential PET-OMat, first guess at the structure, which DFT may not use (10 atoms): 13 s on 4 vCPUs (Intel Xeon).", "The learned potential PET-OMat, screening and relaxations of candidate slabs, 3 runs (at most 96 atoms): from 63 s (1 face) to 6.9 min (8 faces) on 16 vCPUs (AMD EPYC), summing to 9.4 min.", "r²SCAN relaxation in a fixed cell, 4 runs (spin-polarised, cell with vacuum): from 57 s (30 atoms, 49 k-points, 5 steps) to 9.1 min (60 atoms, 28 k-points, 6 steps) on 16 vCPUs (Intel Xeon), summing to 14 min.", "r²SCAN single point, 8 runs (spin-polarised): from 65 s (10 atoms, 1,600 k-points) to 4.5 min (60 atoms, 60 k-points, cell with vacuum) on 16 vCPUs (Intel Xeon), summing to 19 min.", "Together these used 11 vCPU-hours.", "These runs were for 4 cuts of its faces together."]}}